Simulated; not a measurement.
{"formula": "Ca4Ag3Ga", "space_group": "Pmm2", "property": "relaxed structure and formation energy", "method": {"name": "r²SCAN", "program": "dft", "known_error": "On alloys and other crystals with few anions or none in our tests, it missed measured formation enthalpies by 0.05 eV per atom and volumes by 1.5% on average. Its competing phases and elements may have used one too. Put on one zero, their energies agreed within 0.13 meV per atom in nine of ten, but about one magnetic run in fifty ended in another state."}, "notes": ["A learned potential took the relaxation's first steps, and DFT finished it. No distortion of lower symmetry was looked for, except any that an order of spins or orbitals brings, so the crystal may be unstable against one.", "The hull is built from a list of measured and predicted phases of these elements, in the same method. Most of those were relaxed by a learned potential and then loosely by DFT, which in a few left the potential's cell as it was.", "In our tests the cohesive energies of 22 transition metals missed by 0.4 eV per atom on average, and a compound carries its elements' errors in proportion.", "The states at the Fermi level are averaged over about 0.1 eV.", "A label such as Ca1 counts that element's sites, in the structure's order.", "The formation energy is relative to fcc Ca, fcc Ag and α-Ga.", "Our list of phases has no other structure of this formula, so none was compared."], "structure": {"cell": {"a": 4.028, "b": 4.667, "c": 11.295}, "sites": [["Ca", "1a", 0, 0, 0], ["Ca", "1b", 0, 0.5, 0.2828], ["Ca", "1c", 0.5, 0, 0.4975], ["Ca", "1d", 0.5, 0.5, 0.7869], ["Ag", "1a", 0, 0, 0.7137], ["Ag", "1b", 0, 0.5, 0.5687], ["Ag", "1c", 0.5, 0, 0.2062], ["Ga", "1d", 0.5, 0.5, 0.0714]], "relaxed_in": "r²SCAN", "before_relaxation": {"source": "a calculated one from the Alexandria database", "space_group": "Pmm2", "cell": {"a": 4.007, "b": 4.667, "c": 11.5}, "sites": [["Ca", "1a", 0, 0, 0], ["Ca", "1b", 0, 0.5, 0.2851], ["Ca", "1c", 0.5, 0, 0.4981], ["Ca", "1d", 0.5, 0.5, 0.7885], ["Ag", "1a", 0, 0, 0.7174], ["Ag", "1b", 0, 0.5, 0.5675], ["Ag", "1c", 0.5, 0, 0.2117], ["Ga", "1d", 0.5, 0.5, 0.0686]]}}, "values": {"formation_energy_eV_per_atom": -0.342, "energy_above_hull_meV_per_atom": 23, "cohesive_energy_eV_per_atom": 2.81, "band_gap_eV": 0.0, "states_at_fermi_level_per_eV_per_atom": 0.65, "unenhanced_sommerfeld_coefficient_mJ_per_K2_per_mol_of_atoms": 1.53, "density_g_per_cm3": 4.33, "volume_Å3_per_atom": 26.54, "magnetic_order": "none", "dimensions_of_bonding": 3, "is_polar": true, "nearest_neighbours_Å": {"Ag–Ga": 2.79, "Ag–Ag": 2.85, "Ca–Ag": 3.08, "Ca–Ga": 3.12}, "neighbours": {"Ca1": "3 Ag (2 at 3.08 and 1 at 3.23 Å), 4 Ga at 3.19 Å and 8 Ca (4 at 3.91, 2 at 3.96 and 2 at 4.03 Å)", "Ca2": "2 Ga at 3.12 Å, 5 Ag (4 at 3.20 and 1 at 3.23 Å) and 8 Ca (4 at 3.92, 2 at 3.96 and 2 at 4.03 Å)", "Ca3": "7 Ag (2 at 3.16, 4 at 3.19 and 1 at 3.29 Å) and 8 Ca (4 at 3.92, 2 at 4.02 and 2 at 4.03 Å)", "Ca4": "6 Ag (2 at 3.18 and 4 at 3.19 Å), 1 Ga at 3.21 Å and 8 Ca (4 at 3.91, 2 at 4.02 and 2 at 4.03 Å)", "Ag1 and Ag2": "2 Ag at 2.85 Å (110° apart) and 7 Ca at 3.16 to 3.23 Å", "Ag3": "2 Ga at 2.79 Å (114° apart) and 7 Ca (2 at 3.08, 4 at 3.20 and 1 at 3.29 Å)", "Ga": "2 Ag at 2.79 Å (114° apart) and 7 Ca (2 at 3.12, 4 at 3.19 and 1 at 3.21 Å)"}, "lowest_mixture_of_other_formulas": [{"formula": "CaAg", "space_group": "Pnma", "share_of_atoms": 0.719, "formation_energy_eV_per_atom": -0.308, "structure_is_by_analogy": true}, {"formula": "Ca8Ga7", "space_group": "P2_13", "share_of_atoms": 0.234, "formation_energy_eV_per_atom": -0.519, "structure_is_by_analogy": true}, {"formula": "CaAgGa", "space_group": "Imm2", "share_of_atoms": 0.047, "formation_energy_eV_per_atom": -0.464, "structure_is_by_analogy": true}], "energy_above_that_mixture_meV_per_atom": 23}, "notes_on_the_results": {"notes": ["The CaAg in the mixture lies 2 meV per atom below a measured form, which is in space group Cmcm (COD 1509163).", "The relaxed crystal is itself among the listed phases, one from Alexandria.", "No lower state came from starting with parallel spins."]}, "run_times": {"relaxation_and_ground_state": ["The learned potential PET-MAD, first guess at the structure, which DFT may not use (8 atoms): 11 s on 4 vCPUs (Intel Xeon).", "r²SCAN single point, 5 runs (8 atoms): from 12 s (180 k-points, light settings) to 43 s (432 k-points) on 4 vCPUs (AMD EPYC), summing to 2.5 min.", "r²SCAN relaxation, 2 runs (8 atoms): 19 s (192 k-points, 5 steps) and 24 s (432 k-points, 6 steps) on 16 vCPUs (AMD EPYC).", "r²SCAN single point with band energies (8 atoms, 210 k-points, bands at 197 k-points): 15 s on 16 vCPUs (AMD EPYC).", "Together these used 26 vCPU-minutes."]}}